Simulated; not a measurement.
{"formula": "In2TeO6", "space_group": "P321", "property": "Bader charges", "method": {"name": "r²SCAN, with Bader's analysis of the density", "program": "our DFT code", "known_error": "In our tests on over 100 crystals, our DFT code's and VASP's mean charges of an element differed by 0.01 e in the median, and by about 0.3 e at most, in perchlorates, where our DFT code's match a calculation with all the electrons."}, "notes": ["A Bader charge is not an oxidation state: in a salt it's usually smaller, and in an alloy it also counts how the atoms share the space.", "Our own script averages the atoms' charges, and gives any maximum of the density on a bond between two like atoms of a non-metal or metalloid to those atoms.", "The values leave out spin–orbit coupling.", "The remaining notes are on the crystal's structure and ground state.", "The gap of an oxide of Zn, Cd, In or tetravalent Sn in r²SCAN is often half the real one."], "values": {"mean_charges_e": {"In": 2.05, "Te": 3.46, "O": -1.26}, "mean_basin_volumes_Å3": {"In": 11.7, "Te": 8.4, "O": 13.3}}, "structure": {"cell": {"a": 8.924, "c": 4.844}, "sites": [["In", "3e", 0.3698, 0, 0], ["In", "3f", 0.7064, 0, 0.5], ["Te", "1a", 0, 0, 0], ["Te", "2d", "1/3", "2/3", 0.4912], ["O", "6g", 0.0864, 0.2058, 0.2195], ["O", "6g", 0.1285, 0.5887, 0.2675], ["O", "6g", 0.2207, 0.46, 0.7148]], "relaxed_in": "r²SCAN", "starting_structure": "a calculated one from the Materials Project"}, "ground_state": {"method": "r²SCAN", "program": "our DFT code", "energy_above_hull_meV_per_atom": 0, "magnetic_order": "none"}, "notes_on_the_results": {"notes": ["The remaining notes are on the crystal's structure and ground state.", "An estimate puts this formula's other structure higher. It rests on a stored DFT result in our DFT code's r²SCAN+rVV10, shifted by a fit to the scale of our DFT code's r²SCAN. Only the shift depends on a structure that a learned potential relaxed."]}, "run_times": {"this_property": ["Our DFT code, r²SCAN single point with Bader charges (27 atoms, 144 k-points): 25 s on 16 vCPUs (Intel Xeon)."]}}